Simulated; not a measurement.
{"formula": "Sc5Rh6Zn", "space_group": "Immm", "property": "relaxed structure and formation energy", "method": {"name": "r²SCAN", "program": "dft", "known_error": "On alloys and other crystals with few anions or none in our tests, it missed measured formation enthalpies by 0.05 eV per atom and volumes by 1.5% on average. Its competing phases and elements may have used any of our builds. Put on one zero, their energies agreed within 0.13 meV per atom in nine of ten, but about one magnetic run in fifty ended in another state."}, "notes": ["A learned potential took the relaxation's first steps, and DFT finished it. No distortion of lower symmetry was looked for, except any that an order of spins or orbitals brings, so the crystal may be unstable against one.", "The hull is built from a list of measured and predicted phases of these elements, in the same method. Most of those were relaxed by a learned potential and then loosely by DFT, which in a few left the potential's cell as it was.", "In our tests the cohesive energies of 22 transition metals missed by 0.4 eV per atom on average, and a compound carries its elements' errors in proportion.", "The states at the Fermi level are averaged over about 0.1 eV.", "A label such as Sc1 counts that element's sites, in the structure's order.", "The formation energy is relative to hcp Sc (ferromagnetic in r²SCAN, unlike the real metal; the moments lower that metal by about 40 meV per Sc atom), fcc Rh and hcp Zn.", "Our list of phases has no other structure of this formula, so none was compared."], "structure": {"cell": {"a": 4.474, "b": 6.371, "c": 13.4}, "sites": [["Sc", "2a", 0, 0, 0], ["Sc", "4i", 0, 0, 0.3431], ["Sc", "4j", 0.5, 0, 0.1699], ["Rh", "4h", 0, 0.2541, 0.5], ["Rh", "8l", 0, 0.2499, 0.166], ["Zn", "2d", 0.5, 0, 0.5]], "relaxed_in": "r²SCAN", "before_relaxation": {"source": "a calculated one from the Alexandria database", "space_group": "Immm", "cell": {"a": 4.507, "b": 6.41, "c": 13.493}, "sites": [["Sc", "2a", 0, 0, 0], ["Sc", "4i", 0, 0, 0.3424], ["Sc", "4j", 0.5, 0, 0.1696], ["Rh", "4h", 0, 0.2544, 0.5], ["Rh", "8l", 0, 0.2495, 0.1663], ["Zn", "2d", 0.5, 0, 0.5]]}}, "values": {"formation_energy_eV_per_atom": -1.001, "energy_above_hull_meV_per_atom": 5, "cohesive_energy_eV_per_atom": 5.52, "band_gap_eV": 0.0, "states_at_fermi_level_per_eV_per_atom": 0.27, "unenhanced_sommerfeld_coefficient_mJ_per_K2_per_mol_of_atoms": 0.64, "density_g_per_cm3": 7.89, "volume_Å3_per_atom": 15.91, "magnetic_order": "none", "dimensions_of_bonding": 3, "is_polar": false, "nearest_neighbours_Å": {"Sc–Rh": 2.65, "Rh–Zn": 2.74}, "neighbours": {"Sc1": "8 Rh (4 at 2.73 and 4 at 2.74 Å), 2 Zn at 3.19 Å and 4 Sc at 3.19 Å", "Sc2": "8 Rh (2 at 2.65, 4 at 2.75 and 2 at 2.86 Å), 2 Zn at 3.07 Å and 4 Sc (2 at 3.19 and 2 at 3.22 Å)", "Sc3": "8 Rh (2 at 2.72, 4 at 2.75 and 2 at 2.76 Å) and 6 Sc (4 at 3.19 and 2 at 3.22 Å)", "Rh1": "6 Sc (2 at 2.65, 2 at 2.73 and 2 at 2.76 Å), 2 Zn at 2.76 Å and 6 Rh (1 at 3.13, 4 at 3.15 and 1 at 3.24 Å)", "Rh2": "7 Sc at 2.72 to 2.86 Å, 1 Zn at 2.74 Å and 6 Rh at 3.15 to 3.19 Å", "Zn": "8 Rh (4 at 2.74 and 4 at 2.76 Å) and 6 Sc (4 at 3.07 and 2 at 3.19 Å)"}, "lowest_mixture_of_other_formulas": [{"formula": "ScRh", "space_group": "Pm-3m", "share_of_atoms": 0.5, "formation_energy_eV_per_atom": -1.075, "structure_is_from": "the Materials Project"}, {"formula": "Sc2Rh3Zn", "space_group": "P-3m1", "share_of_atoms": 0.5, "formation_energy_eV_per_atom": -0.936, "structure_is_from": "Alexandria"}], "energy_above_that_mixture_meV_per_atom": 5}, "notes_on_the_results": {"notes": ["The relaxed crystal is itself among the listed phases, one from Alexandria.", "No lower state came from starting with parallel spins."]}, "run_times": {"relaxation_and_ground_state": ["The learned potential PET-MAD, first guess at the structure, which DFT may not use (12 atoms): 18 s on 4 vCPUs (AMD EPYC).", "r²SCAN single point, 4 runs (12 atoms): from 15 s (200 k-points, light settings) to 27 s (200 k-points, spin-polarised, light settings) on 4 vCPUs (AMD EPYC), summing to 77 s.", "r²SCAN single point (12 atoms, 480 k-points): 10 s on 16 vCPUs (AMD EPYC).", "r²SCAN relaxation (12 atoms, 192 k-points, 5 steps): 15 s on 16 vCPUs (AMD EPYC).", "r²SCAN single point with band energies (12 atoms, 243 k-points, bands at 220 k-points): 11 s on 16 vCPUs (AMD EPYC).", "Together these used 16 vCPU-minutes."]}}